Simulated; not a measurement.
{"material": "amorphous SiO₂/largely crystalline HfO₂ with an oxide layer of 50% Ce and 50% Ge", "family": "dipole layers between amorphous silica and largely crystalline hafnia", "design": {"dopant": "Ge", "codopant": "Ce", "share": 50}, "added_cations_1e14_per_cm2": {"Ce": 3.63, "Ge": 3.63}, "method": "Learned potentials made this structure. NEP89 quenched the two films, and PET-MAD relaxed them, and then, with every mass set to 25 u, melted the middle of the stack at 5000 K, held it at 3200 K for 4.5 ps, cooled it to 1400 K in 9 ps and then to 100 K, and relaxed it. r²SCAN at 500 eV (PAW, Γ point, dipole correction) then relaxed it for up to 12 steps, towards 0.12 eV/Å. Atoms tagged 0 stayed where the potentials put them, and those tagged 2 moved as one body. The undoped stacks' and crystalline oxides' values were calculated beforehand in the DFT code, with the same PAW files. A threshold shift is the vacuum step of a blank, which is the same stack with a layer of HfO₂, less this stack's.", "check_against_measurements": "This method missed its check: for six elements, differences between mean shifts were 0.32 V off, where 0.25 was allowed and predicting no change gives 0.44. That supports a large change's direction, and not its size. The other quantities are unchecked. No measured shift was compared for Ce. No measured shift was compared for Ge.", "limits": "There is no silicon channel, gate metal or fixed charge, and the layer was put at the interface by hand. The potentials have no explicit long-range electrostatics. PET-MAD's energies favour large dipoles more than r²SCAN's do, so it probably exaggerates differences between layers. The slab's free faces can set its gap. The melt's height is fixed by an assumed volume for each oxide, which the added thickness mostly repeats.", "note": "This is one small glass. Its step scatters from glass to glass by 0.6 to 1.2 V, depending on the layer, so only the mean of many is a prediction. A state's shares are as the DFT code divides it among the atoms, and another division would give other shares.", "zero_of_the_shifts": "The blank only adds HfO₂ to HfO₂, which should shift nothing, yet its vacuum step lies 0.26 ± 0.05 V from that of the stack with no layer, for an unknown cause. So the zero of these shifts is unsure by about that much, and those from the blank were mostly more negative than the measured ones.", "threshold_shift_of_all_cells_V": {"mean": -0.392, "standard_error": 0.061, "cells": 122, "mean_from_the_stack_with_no_layer": -0.126}, "r2SCAN": {"vacuum_step_hafnia_less_silica_eV": 0.215, "slab_gap_eV": 0.598, "highest_filled_state_shares": {"Si": 0.0, "O": 0.95, "Hf": 0.05, "Ge": 0.0, "Ce": 0.0}, "lowest_empty_state_shares": {"Si": 0.0, "O": 0.05, "Hf": 0.0, "Ge": 0.0, "Ce": 0.95}, "threshold_shift_V": -1.62, "largest_force_left_eV_per_angstrom": 0.102, "dopants": {"Ce": {"effective_coordination_number": 4.77, "oxygen_bond_angstrom": 2.229, "share_of_its_oxygens_on_Si": 0.32, "share_of_its_oxygens_on_Hf": 0.82}, "Ge": {"effective_coordination_number": 3.93, "oxygen_bond_angstrom": 1.752, "share_of_its_oxygens_on_Si": 0.4, "share_of_its_oxygens_on_Hf": 0.47}}, "Si_O_Si_bridges": 39, "oxygens_on_one_Si": 18, "O_O_bonds": 0}, "structure_from_the_learned_potentials": {"cell_angstrom": [10.5, 10.5, 29.0], "elements": "Si O Si O O Si Si O Si O O O O Si O Si O O O O Si O Si O O Si Si Si O O O O Si O O Si O O O Si O O O Si O Si O O O O O O O Si Si O O O O O O O Si Si Si O Si O O Si O O O Hf O O O Hf Hf O Hf O O O O O O O O O O Hf O O O Hf O O O Hf O O O O O Hf O O O Hf O Hf O Hf Hf O Hf O O O O O Hf Hf O Hf Hf O O O Hf O Hf Hf O O Hf O O O Hf O Hf Hf O O O Ge O O Ce Ge O O O O Ce O Ge Ge Ce O Ce O O O O O", "tags": "000011000110111111111010000111101010110101001101010011001110000000001100122111212212122122211111112122112221221221221211122211112212211221222111111111111111111111111111", "positions_angstrom": [[4.75, 7.036, 8.507], [2.42, 5.132, 5.761], [0.911, 1.338, 6.026], [9.968, 1.146, 5.257], [7.029, 4.664, 13.004], [7.364, 5.673, 9.202], [4.015, 5.354, 6.139], [6.361, 6.863, 8.717], [9.177, 10.267, 5.69], [10.411, 7.941, 9.92], [4.639, 5.886, 12.071], [8.077, 5.046, 7.86], [9.465, 4.778, 19.175], [4.772, 2.307, 13.44], [6.454, 4.986, 10.4], [0.421, 7.555, 11.441], [3.102, 4.627, 10.241], [0.075, 4.1, 14.342], [4.419, 0.287, 8.997], [2.119, 9.039, 8.98], [1.844, 4.798, 9.219], [4.184, 5.686, 7.748], [3.561, 9.513, 9.586], [8.884, 2.545, 7.972], [4.571, 6.675, 5.35], [6.017, 2.934, 6.114], [1.333, 4.062, 6.354], [6.793, 0.771, 11.439], [10.191, 6.202, 12.082], [9.719, 9.384, 15.416], [3.354, 9.814, 11.196], [9.097, 10.41, 7.33], [3.487, 4.656, 11.836], [2.568, 8.235, 5.37], [4.235, 3.31, 12.26], [8.727, 3.839, 6.998], [6.612, 9.66, 11.411], [6.652, 1.323, 9.884], [7.56, 3.459, 5.909], [6.69, 8.613, 12.667], [10.188, 4.301, 6.361], [1.152, 5.711, 17.901], [1.618, 2.688, 5.52], [0.97, 7.788, 8.722], [1.655, 6.332, 8.734], [9.572, 1.805, 11.253], [4.386, 8.223, 7.446], [9.075, 3.394, 11.448], [6.209, 0.022, 7.366], [9.723, 1.046, 9.804], [0.701, 8.116, 7.188], [10.209, 9.089, 5.169], [0.531, 4.315, 10.009], [0.005, 4.57, 17.891], [6.171, 10.5, 5.736], [0.667, 1.459, 7.626], [8.709, 5.99, 10.025], [7.004, 7.129, 12.035], [4.287, 7.93, 9.84], [5.818, 1.536, 5.274], [7.659, 10.104, 5.16], [1.819, 3.884, 7.876], [4.148, 8.184, 5.824], [5.887, 1.155, 8.475], [1.2, 8.951, 5.884], [4.926, 4.071, 5.721], [9.696, 1.158, 8.216], [5.078, 9.391, 5.234], [1.983, 7.256, 11.36], [6.338, 5.628, 11.933], [1.77, 10.483, 5.896], [5.759, 2.565, 7.684], [4.215, 5.588, 17.919], [4.276, 2.46, 23.416], [0.276, 9.464, 21.828], [6.884, 4.088, 20.129], [8.408, 1.974, 18.151], [4.535, 9.515, 19.836], [6.942, 7.71, 22.313], [0.612, 3.096, 17.848], [4.279, 5.959, 23.415], [3.133, 0.711, 23.838], [7.15, 5.903, 18.362], [5.575, 7.708, 23.785], [6.824, 4.655, 16.175], [0.278, 5.962, 21.827], [5.526, 9.463, 21.829], [6.664, 0.838, 20.145], [0.323, 4.21, 23.782], [8.052, 2.46, 22.024], [8.055, 5.96, 22.022], [3.634, 8.064, 12.21], [7.025, 7.536, 20.247], [8.306, 1.055, 11.91], [3.965, 1.116, 19.622], [10.011, 7.773, 14.286], [5.83, 3.058, 17.927], [5.288, 3.012, 14.789], [8.382, 4.21, 23.835], [2.567, 5.858, 19.343], [5.524, 2.461, 21.829], [3.134, 7.711, 23.837], [1.056, 6.689, 14.714], [1.384, 7.477, 20.07], [0.273, 2.459, 21.825], [9.528, 2.459, 23.412], [3.132, 4.211, 23.84], [1.312, 0.639, 14.913], [5.574, 4.209, 23.785], [9.531, 9.459, 23.416], [4.236, 7.411, 19.939], [9.527, 5.959, 23.413], [0.326, 0.711, 23.784], [7.697, 6.519, 16.476], [1.691, 4.21, 22.312], [2.804, 9.461, 22.025], [2.873, 0.973, 16.058], [5.527, 5.96, 21.828], [2.976, 9.226, 18.759], [4.298, 10.094, 16.107], [3.348, 2.615, 17.206], [8.385, 0.712, 23.84], [4.278, 9.46, 23.414], [6.941, 0.71, 22.314], [5.916, 9.52, 18.358], [7.759, 0.219, 18.606], [4.59, 4.098, 16.464], [4.287, 4.366, 20.062], [2.802, 2.461, 22.027], [2.805, 5.959, 22.025], [2.025, 2.254, 18.933], [5.574, 0.712, 23.787], [1.691, 0.71, 22.31], [5.585, 5.954, 19.667], [1.815, 4.126, 20.046], [8.053, 9.461, 22.032], [1.693, 7.71, 22.311], [1.391, 0.827, 20.195], [8.384, 7.708, 23.839], [0.325, 7.712, 23.784], [6.94, 4.21, 22.311], [1.659, 0.65, 17.624], [5.251, 2.628, 19.823], [7.725, 3.84, 18.148], [3.533, 1.379, 13.949], [8.623, 6.43, 14.689], [6.17, 7.74, 16.149], [1.581, 5.036, 14.413], [10.485, 8.69, 12.511], [7.8, 9.18, 13.747], [8.47, 3.86, 14.512], [5.732, 9.329, 16.594], [2.557, 8.868, 13.569], [5.247, 8.485, 13.323], [9.25, 4.594, 16.768], [8.466, 1.612, 14.685], [1.77, 0.226, 12.984], [2.206, 4.938, 12.747], [8.373, 10.42, 14.974], [9.727, 4.93, 10.95], [0.965, 9.525, 19.11], [9.143, 7.34, 17.616], [9.034, 6.928, 19.639], [9.222, 9.568, 19.172], [5.843, 1.414, 12.573], [7.268, 10.305, 16.418], [0.448, 1.599, 12.017], [2.974, 4.642, 15.375]]}, "structure_after_r2SCAN": {"cell_angstrom": [10.5, 10.5, 29.0], "elements": "Si O Si O O Si Si O Si O O O O Si O Si O O O O Si O Si O O Si Si Si O O O O Si O O Si O O O Si O O O Si O Si O O O O O O O Si Si O O O O O O O Si Si Si O Si O O Si O O O Hf O O O Hf Hf O Hf O O O O O O O O O O Hf O O O Hf O O O Hf O O O O O Hf O O O Hf O Hf O Hf Hf O Hf O O O O O Hf Hf O Hf Hf O O O Hf O Hf Hf O O Hf O O O Hf O Hf Hf O O O Ge O O Ce Ge O O O O Ce O Ge Ge Ce O Ce O O O O O", "tags": "000011000110111111111010000111101010110101001101010011001110000000001100122111212212122122211111112122112221221221221211122211112212211221222111111111111111111111111111", "positions_angstrom": [[4.75, 7.036, 8.507], [2.42, 5.132, 5.761], [0.911, 1.338, 6.026], [9.968, 1.146, 5.257], [6.894, 4.366, 12.861], [7.317, 5.635, 9.186], [4.015, 5.354, 6.139], [6.361, 6.863, 8.717], [9.177, 10.267, 5.69], [10.371, 7.905, 9.894], [4.544, 5.637, 12.057], [8.077, 5.046, 7.86], [9.243, 4.021, 18.954], [4.568, 1.936, 13.252], [6.359, 4.852, 10.273], [0.369, 7.481, 11.41], [3.051, 4.529, 10.188], [-0.1, 3.758, 14.114], [4.424, 0.259, 9.042], [2.106, 9.035, 8.991], [1.798, 4.796, 9.207], [4.184, 5.686, 7.748], [3.558, 9.475, 9.617], [8.884, 2.545, 7.972], [4.571, 6.675, 5.35], [6.017, 2.934, 6.114], [1.333, 4.062, 6.354], [6.796, 0.586, 11.363], [10.107, 6.146, 12.083], [9.593, 8.85, 15.478], [3.317, 9.698, 11.224], [9.097, 10.41, 7.33], [3.377, 4.436, 11.787], [2.568, 8.235, 5.37], [4.031, 3.018, 12.136], [8.727, 3.839, 6.998], [6.774, 9.463, 11.289], [6.715, 1.229, 9.842], [7.56, 3.459, 5.909], [6.692, 8.392, 12.53], [10.188, 4.301, 6.361], [0.966, 4.925, 17.631], [1.618, 2.688, 5.52], [0.97, 7.788, 8.722], [1.651, 6.328, 8.702], [9.504, 1.766, 11.216], [4.386, 8.223, 7.446], [8.97, 3.335, 11.332], [6.209, 0.022, 7.366], [9.662, 0.971, 9.792], [0.701, 8.116, 7.188], [10.209, 9.089, 5.169], [0.448, 4.346, 9.952], [-0.198, 3.806, 17.68], [6.171, 10.5, 5.736], [0.667, 1.459, 7.626], [8.619, 5.963, 10.067], [6.882, 6.88, 11.951], [4.263, 7.884, 9.837], [5.818, 1.536, 5.274], [7.659, 10.104, 5.16], [1.819, 3.884, 7.876], [4.148, 8.184, 5.824], [5.887, 1.155, 8.475], [1.2, 8.951, 5.884], [4.926, 4.071, 5.721], [9.696, 1.158, 8.216], [5.078, 9.391, 5.234], [1.919, 7.156, 11.291], [6.22, 5.384, 11.848], [1.77, 10.483, 5.896], [5.759, 2.565, 7.684], [4.04, 4.954, 17.688], [3.891, 1.691, 23.15], [-0.109, 8.695, 21.562], [6.574, 3.354, 19.869], [8.142, 1.255, 18.0], [4.205, 8.755, 19.571], [6.557, 6.941, 22.047], [0.361, 2.318, 17.619], [3.894, 5.19, 23.149], [2.748, -0.058, 23.572], [6.944, 5.189, 18.161], [5.19, 6.94, 23.52], [6.702, 4.054, 15.942], [-0.107, 5.193, 21.561], [5.142, 8.694, 21.563], [6.29, 0.096, 19.898], [-0.062, 3.441, 23.516], [7.667, 1.691, 21.758], [7.67, 5.192, 21.756], [3.57, 7.912, 12.234], [6.728, 6.793, 19.991], [8.243, 1.04, 11.933], [3.636, 0.4, 19.332], [9.865, 7.337, 14.188], [5.598, 2.385, 17.646], [5.178, 2.585, 14.572], [7.998, 3.442, 23.569], [2.29, 5.125, 19.148], [5.139, 1.693, 21.563], [2.75, 6.942, 23.571], [0.933, 6.316, 14.668], [1.022, 6.705, 19.8], [-0.112, 1.69, 21.559], [9.143, 1.69, 23.146], [2.747, 3.442, 23.574], [1.032, 0.32, 14.683], [5.189, 3.44, 23.519], [9.146, 8.69, 23.15], [3.932, 6.669, 19.719], [9.142, 5.19, 23.147], [-0.059, -0.058, 23.519], [7.519, 5.916, 16.336], [1.306, 3.442, 22.046], [2.42, 8.692, 21.759], [2.639, 0.388, 15.856], [5.142, 5.191, 21.562], [2.673, 8.447, 18.458], [4.127, 9.557, 15.869], [3.106, 2.003, 16.957], [8.0, -0.057, 23.574], [3.893, 8.692, 23.148], [6.556, -0.058, 22.048], [5.621, 8.781, 18.117], [7.469, -0.496, 18.427], [4.372, 3.482, 16.273], [3.961, 3.603, 19.737], [2.417, 1.692, 21.761], [2.42, 5.19, 21.76], [1.749, 1.509, 18.779], [5.19, -0.057, 23.521], [1.306, -0.059, 22.044], [5.306, 5.218, 19.402], [1.473, 3.4, 19.821], [7.668, 8.692, 21.766], [1.308, 6.942, 22.045], [1.045, 0.032, 19.911], [7.999, 6.939, 23.573], [-0.06, 6.943, 23.518], [6.556, 3.442, 22.045], [1.462, -0.051, 17.371], [4.964, 1.884, 19.534], [7.496, 3.126, 17.92], [3.346, 1.003, 13.772], [8.536, 5.949, 14.597], [6.011, 7.13, 15.879], [1.413, 4.662, 14.292], [10.431, 8.56, 12.522], [7.849, 8.783, 13.626], [8.298, 3.352, 14.339], [5.506, 8.7, 16.341], [2.482, 8.662, 13.56], [5.247, 8.426, 13.191], [9.06, 3.885, 16.551], [8.361, 1.121, 14.712], [1.544, -0.011, 12.784], [2.061, 4.753, 12.628], [8.301, 9.932, 14.981], [9.649, 4.877, 10.936], [0.645, 8.769, 18.727], [8.978, 6.636, 17.522], [8.791, 6.141, 19.536], [8.933, 8.874, 18.97], [5.67, 1.094, 12.379], [7.043, 9.7, 16.263], [0.387, 1.62, 11.957], [2.79, 4.111, 15.17]]}, "run_times": ["melt and quench of 2 cells with the learned potential PET-MAD, 64 runs (168 atoms): 2,917 to 5,629 s each on 4 vCPUs (AMD EPYC, Intel Xeon).", "r²SCAN relaxation, 128 runs (168 atoms): 474 to 12,619 s each on 16 vCPUs (AMD EPYC, Intel Xeon).", "HSE06 single point, 4 runs (168 atoms): 518 to 1,249 s each on 16 vCPUs (AMD EPYC, Intel Xeon)."]}